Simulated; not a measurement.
{"reaction": "[Sn(C₆H₅O₇)(H₂O)]⁻ ⇌ [Sn(C₆H₄O₇)(H₂O)]²⁻ + H⁺", "what": "Loss of a proton from Sn(II) with 1 × citrate, at a net charge of −1", "ligand": {"name": "citrate", "as_a_neutral_molecule": "C₆H₈O₇", "SMILES_without_its_movable_protons,_and_with_its_donors_numbered": "[O-:1]C(CC([O-:4])=[O:5])(CC([O-:6])=[O:7])C([O-:2])=[O:3]"}, "about": "An equilibrium in water at 25 °C and infinite dilution, of the sort that decides what wet etches, cleans and polishes dissolve and keep in solution. A complex here has one central atom, and is given in its lowest form found, with whatever number of bound waters that has. Ions and ligands are crossed to fill series, so many of these species would really precipitate, polymerise or react further, or form too slowly to be seen, and none of that is considered.", "series": ["Loss of a proton from M(II) with 1 × citrate, at a net charge of −1", "Loss of a proton from Sn(II) with 1 × L, at a net charge of −1", "Loss of a proton from Sn(II) with n × citrate, at a net charge of +2 − 3n", "Loss of a proton from Sn(II) with 1 × citrate, at a net charge of q"], "method": {"solvent": "There are two models of the water, both inside a continuum. The fuller one gives each solute 12 explicit outer waters, beyond any that are bound to its centre. The other has no outer waters. The continuum has no hydrogen bonds, and hydrates small or highly charged ions too weakly, so without outer waters a reaction that neutralises charge is often too favourable by many powers of ten.", "structures": "The learned potential OrbMol-v2, with a cheap continuum and corrections from DFT, searched the number of bound waters, the donors, the protons' places, the shape and the conformation. The lowest forms were then relaxed in B3LYP-D4 by PySCF, in C-PCM water with SMD's radii, with def2-SVP on H to F, def2-TZVP on heavier atoms (less the main groups' f functions), and diffuse functions on N, chalcogens and halogens. They were ranked by their free energy in ωB97M-V, the main method, less 8 kJ/mol for each bound water, which is our estimate of its gain from outer waters. The lowest was given outer waters, as were any close second and any likely form with one or two more bound waters, which may last only among outer ones. The lowest of those was then taken, by that method and the potential's vibrations, or by DFT's own where those were in doubt. It's used in every method. The model with no outer waters uses the form from which that cluster was begun, which needn't be its own lowest. Except under its clusters, a species is described below as it is with no outer waters.", "outer_waters": "The learned potential searched about 250 arrangements of the outer waters on that form, and B3LYP-D4 relaxed the whole of the likeliest cluster in which the solute keeps its protons and ligands. Its vibrations are from one-sided differences of DFT's forces, less the potential's estimate of their anharmonic error. A solute X has the chemical potential of X(H₂O)₁₂, less that of (H₂O)₁₂ at a twelfth of the liquid's concentration. One minimum so stands for the liquid's many arrangements. Bound waters may come off as it relaxes, which leaves more than 12 outer ones, and those further ones are subtracted at water's own chemical potential. The solute's conformation isn't searched again among the waters, so it may keep an inner hydrogen bond that they would really open. A free ligand, or an ion with only water's ligands, usually has the mean of two or three independent searches. Any CCSD(T) value with outer waters is ωB97M-V's, plus what CCSD(T) changes in the reaction without them, in which each proton is for this counted as H₃O⁺ less H₂O. There is none if a species has another form among the waters.", "free_energies": "All methods share the terms for nuclear motion: a rigid rotor with B3LYP-D4's unscaled harmonic vibrations, from differences of its forces, with Grimme's free-rotor entropy for modes under about 100 cm⁻¹. Small imaginary wavenumbers, which waters' nearly free turns often give, count as real. The terms include the spin's multiplicity and the symmetry number, which for a complex and its clusters is that of its donors on the nearest ideal polyhedron, halved if it's chiral and its ligand isn't. A linear complex has the whole molecule's, if that is larger. Other forms, conformers and orbital degeneracy aren't counted. Solutes are at 1 mol/L, and water is the pure liquid.", "further_searches": "DFT also relaxed a form of [Sn(C₆H₄O₇)(H₂O)]²⁻ that was taken from a like ion or from a second search, and compared it with outer waters.", "energies": "Final energies are single points by PySCF, in the def2-TZVPD basis with density fitting, in SMD's continuum of water at 25 °C, with SMD18's radii for Br and I and at least 2 Å for each metal. Elements past Kr have def2's scalar-relativistic core potentials, and there is no other relativity, no spin–orbit coupling and no counterpoise correction. The second continuum is C-PCM, with 1.2 times the van der Waals radii (1.32 Å for H, and at least 2.4 Å for metals) and no surface tensions. The values in a vacuum are on the same structures. There most ions with two or more negative charges don't bind their last electrons, which only the basis holds in. CCSD(T) is a composite estimate of its basis limit in a vacuum, with ωB97M-V's solvation energy added: Hartree–Fock in quadruple zeta, MP2's correlation extrapolated from triple and quadruple zeta (both by PySCF), and Psi4's DLPNO-CCSD(T) less its local MP2 in triple zeta, with its normal cut-offs, but for a tight one on pairs and looser ones on triples. The bases are jun-cc-pV(n+d)Z for H, B to F and Al to Cl, cc-pwCVnZ for the d block, and aug-cc-pwCVnZ less its highest diffuse shell for the heavier p block, with core potentials from Cu on. The d block's outer cores and the heavier p block's d shells are correlated, and other cores are frozen. On 14 small reactions of ours, the local approximation was 0.014 eV (0.6% of their mean size) from canonical CCSD(T) on average, and at most 0.04 eV (3%), and bound every complex a little too weakly.", "water": "With outer waters, a water molecule's chemical potential is the step from (H₂O)₁₂ to (H₂O)₁₃, by the means of about 16 searches of each. Without them, it's that of one molecule in the continuum, at 55.34 mol/L.", "protons": "With outer waters, the proton's chemical potential is calculated, as the step from (H₂O)₁₂ to H⁺(H₂O)₁₂. Without them it isn't calculated: its hydration free energy is −1112.5 kJ/mol, which Tissandier and colleagues derived from measurements (as given by Kelly, Cramer and Truhlar, J. Phys. Chem. B 111, 408).", "properties": "Charges, spins and Wiberg's bond orders are of ωB97M-V's orbitals in SMD, in intrinsic atomic orbitals that are built on the free atoms' Hartree–Fock orbitals. The frontier levels are that calculation's too, where the lowest empty one is often a diffuse state, and the dipole is about the centre of mass.", "tests": "Of 464 species that were searched again with twice the starts, 13 came out over 14 kJ/mol lower with outer waters, which is 2.5 powers of ten in a constant, and 13 as much higher. The largest fall was 25 kJ/mol. Of 925 searches of outer waters on ions that had several, 1 ended over 25 kJ/mol above their middle one, or the lower of two. Such a stray is left out, but wouldn't be noticed in a complex with a ligand, which nearly always has only one. In 189 reactions with no outer waters, ωB97M-V/def2-QZVPPD was 2.9 kJ/mol from the main method on average (4.2% of their free energies' mean size). In 189 reactions with no outer waters, ωB97M-V by Psi4 was 0.9 kJ/mol from the main method on average (1.3% of their free energies' mean size).", "runs": "The runs below include those on rival forms, whose warnings needn't apply to the forms that are used."}, "results": [{"model": "with 12 outer waters", "equation": "[Sn(C₆H₅O₇)(H₂O)]⁻ ⇌ [Sn(C₆H₄O₇)(H₂O)]²⁻ + H⁺", "known_error": "Against 183 pKa values of complexes and oxoacids that were measured, or follow from measured constants, ωB97M-V's values with 12 outer waters were 1.6 powers of ten off on average (26% of their mean size), with a mean error of −0.3. The other methods' average misses were: PBE0-D3(BJ) 2.2, r²SCAN-D4 2.6, CCSD(T) 2.1 (on 81). Between like-charged cases that differ only in the ion or the ligand, the 1548 changes were off by 55% of their measured mean size, and 90% of the 1221 of a power of ten or more had the right sign. Within one oxidation state, the 563 changes were off by 80% of their measured mean size, and 85% of the 362 of a power of ten or more had the right sign. The check of ωB97M-V, whose marks were 2 powers of ten, 50% and 85%, was missed. For the 29 with this case's charges, the mean error was +0.0, with a standard deviation of 1.6. For the 5 with this ion, the mean error was −0.6, with a standard deviation of 1.8. For the 13 with this ligand, the mean error was −0.9, with a standard deviation of 1.4.", "scatter": "Independent searches of one solute's outer waters scatter by about 6 kJ/mol, which here is a standard deviation of about 1.4 in the value.", "pKa": {"ωB97M-V": 2.2, "PBE0-D3(BJ)": 2.5, "r²SCAN-D4": 1.7, "CCSD(T)": 3.4}, "agreement": "The 4 methods agree in sign, and span 1.7, or 77% of ωB97M-V's value. They share the structures and the model of the water, whose errors aren't in that spread."}, {"model": "with no outer waters", "equation": "[Sn(C₆H₅O₇)(H₂O)]⁻ ⇌ [Sn(C₆H₄O₇)(H₂O)]²⁻ + H⁺", "known_error": "Against 184 pKa values of complexes and oxoacids that were measured, or follow from measured constants, ωB97M-V's values with no outer waters were 3.7 powers of ten off on average (61% of their mean size), with a mean error of −1.6. The other methods' average misses were: PBE0-D3(BJ) 3.7, r²SCAN-D4 3.6, LC-ωPBE-D3(BJ) 3.8, CCSD(T) 4.3 (on 98). Between like-charged cases that differ only in the ion or the ligand, the 1583 changes were off by 91% of their measured mean size, and 87% of the 1256 of a power of ten or more had the right sign. Within one oxidation state, the 564 changes were off by 118% of their measured mean size, and 85% of the 363 of a power of ten or more had the right sign. The check of ωB97M-V, whose marks were 2 powers of ten, 50% and 85%, was missed. For the 29 with this case's charges, the mean error was +2.8, with a standard deviation of 2.9. For the 5 with this ion, the mean error was −3.4, with a standard deviation of 1.6. For the 13 with this ligand, the mean error was −1.4, with a standard deviation of 2.1.", "pKa": {"ωB97M-V": 6.3, "PBE0-D3(BJ)": 10.1, "r²SCAN-D4": 8.4, "LC-ωPBE-D3(BJ)": 9.6, "CCSD(T)": 9.2}, "agreement": "The 5 methods agree in sign, and span 3.8, or 60% of ωB97M-V's value. They share the structures and the model of the water, whose errors aren't in that spread.", "in_another_continuum": {"ωB97M-V in C-PCM": 8.9}}], "free_energy's_parts_kJ_per_mol": {"ωB97M-V energy in a vacuum": 1690.9, "ωB97M-V SMD solvation": -495.2, "the protons' cited hydration": -1112.5, "B3LYP-D4 nuclear motion, with spin and symmetry": -47.4, "total with no outer waters": 35.7, "ωB97M-V change to the model with outer waters": -23.4, "total with 12 outer waters": 12.3}, "species": [{"species": "[Sn(C₆H₅O₇)(H₂O)]⁻", "spin": "singlet", "coordination_number": 4, "shape": "distorted seesaw", "opposite_each_other": ["H₂O and carboxyl O (like atom 4) of C₆H₅O₇"], "bonds_to_the_centre": [{"donor": "alcohol O of C₆H₅O₇", "B3LYP-D4_lengths_Å": [2.13], "ωB97M-V_bond_orders": [0.5]}, {"donor": "carboxyl O (like atom 2) of C₆H₅O₇", "B3LYP-D4_lengths_Å": [2.211], "ωB97M-V_bond_orders": [0.41]}, {"donor": "carboxyl O (like atom 4) of C₆H₅O₇", "B3LYP-D4_lengths_Å": [2.273], "ωB97M-V_bond_orders": [0.37]}, {"donor": "H₂O", "B3LYP-D4_lengths_Å": [2.766], "ωB97M-V_bond_orders": [0.14]}], "ωB97M-V_charges_e": {"Sn": 1.12, "C₆H₅O₇": -2.19, "H₂O": 0.07}, "the_ligands'_movable_protons_are_on": {"carboxyl O (like atom 4)": 1}, "most_positive_proton": {"on": "O", "ωB97M-V_charge_e": 0.417, "B3LYP-D4_bond_length_Å": 0.97}, "ωB97M-V_levels_eV": {"highest filled": -9.392, "lowest empty": 0.714}, "ωB97M-V_dipole_D": 14.09, "ωB97M-V_SMD_solvation_energy_kJ_per_mol": -284.3, "CCSD_T1_diagnostic": 0.0166, "B3LYP-D4_zero_point_energy_kJ_per_mol": 368.7, "symmetry_number": 0.5, "searched": {"relaxations by the learned potential": 616, "constitutions ranked by DFT": 51, "forms that DFT began to relax": 15}, "other_forms": [{"form": "[Sn(C₆H₅O₇)]⁻", "spin": "singlet", "shape": "trigonal pyramidal", "donors": {"alcohol O of C₆H₅O₇": 1, "carboxyl O (like atom 4) of C₆H₅O₇": 1, "carboxyl O (like atom 2) of C₆H₅O₇": 1}, "the_ligands'_movable_protons_are_on": {"carboxyl O (like atom 4)": 1}, "free_energy_above_it_with_no_outer_waters_kJ_per_mol": {"ωB97M-V": -9.7, "PBE0-D3(BJ)": -10.7, "r²SCAN-D4": -7.8, "LC-ωPBE-D3(BJ)": -13.3}}], "B3LYP-D4_harmonic_wavenumbers_cm⁻¹": "44 58 68 74 84 98 120 125 164 168 178 217 231 249 279 323 325 333 414 425 448 495 539 551 574 616 677 714 741 826 843 896 905 942 947 1062 1074 1098 1157 1199 1264 1292 1318 1335 1364 1378 1398 1403 1551 1581 1599 1653 1738 2536 3054 3058 3118 3161 3733 3823", "B3LYP-D4_atoms_Å": "Sn 0.000 0.000 0.000; O 1.046 -0.522 -1.780; C 0.911 0.476 -2.782; C 1.952 1.590 -2.567; C 1.938 2.336 -1.232; O 1.261 1.877 -0.236; O 2.622 3.372 -1.148; C 1.139 -0.180 -4.161; C 0.294 -1.415 -4.408; O -0.156 -1.715 -5.504; O 0.100 -2.194 -3.352; C -0.517 1.110 -2.728; O -1.157 0.968 -1.616; O -0.960 1.729 -3.701; H 2.951 1.130 -2.653; H 1.879 2.336 -3.371; H 2.191 -0.508 -4.209; H 0.974 0.537 -4.973; O -1.733 -1.958 -0.902; H -1.513 -2.152 -1.830; H -1.558 -2.789 -0.433; H 0.508 -1.697 -2.541", "its_clusters_with_outer_waters": [{"hydrogen_bonds_given_to_the_outer_waters": 2, "hydrogen_bonds_taken_from_them": 8, "ωB97M-V_charge_on_them_e": -0.33, "B3LYP-D4_bonds_to_the_centre_Å": {"alcohol O of C₆H₅O₇": [2.141], "carboxyl O (like atom 2) of C₆H₅O₇": [2.198], "carboxyl O (like atom 4) of C₆H₅O₇": [2.437], "H₂O": [2.462]}, "ωB97M-V_chemical_potential_less_that_with_no_outer_waters_kJ_per_mol": -2.6}], "the_first_cluster's_B3LYP-D4_atoms_Å": "Sn 0.000 0.000 0.000; O 1.380 0.024 -1.637; C 1.141 1.082 -2.554; C 1.942 2.329 -2.143; C 1.699 2.872 -0.739; O 0.923 2.255 0.063; O 2.300 3.930 -0.430; C 1.591 0.637 -3.969; C 1.170 -0.760 -4.367; O 0.854 -1.066 -5.519; O 1.206 -1.674 -3.428; C -0.374 1.452 -2.578; O -1.100 0.995 -1.622; O -0.812 2.173 -3.486; H 3.015 2.087 -2.210; H 1.763 3.146 -2.857; H 2.694 0.624 -3.982; H 1.255 1.350 -4.729; O -0.973 -1.940 -1.162; H -1.425 -1.681 -2.010; H -1.711 -2.274 -0.586; H 1.336 -1.176 -2.533; O -0.514 -4.425 -2.625; H -0.554 -4.062 -3.536; H -0.568 -3.633 -2.052; O 3.904 -0.206 -0.591; H 3.010 -0.120 -1.001; H 4.142 -1.136 -0.716; O 3.929 5.244 -2.200; H 4.200 6.045 -1.729; H 3.340 4.767 -1.566; O -2.992 -5.599 -2.572; H -2.073 -5.228 -2.542; H -3.061 -6.164 -1.787; O 0.008 3.114 2.497; H -0.895 3.429 2.344; H 0.330 2.827 1.607; O -2.351 -1.597 -3.476; H -1.894 -2.177 -4.126; H -2.526 -0.748 -3.955; O -2.779 0.738 -4.852; H -2.233 1.360 -4.326; H -2.238 0.595 -5.664; O -4.277 -3.158 -2.211; H -3.671 -2.561 -2.709; H -3.906 -4.058 -2.367; O -3.117 -2.852 0.235; H -3.545 -2.144 0.740; H -3.655 -2.943 -0.596; O -0.858 -3.247 -5.162; H -1.226 -3.641 -5.967; H -0.190 -2.587 -5.456; O -1.032 0.378 -6.986; H -1.325 -0.221 -7.689; H -0.305 -0.101 -6.531; O 2.003 5.100 2.065; H 2.145 4.709 1.171; H 1.281 4.541 2.418"}, {"species": "[Sn(C₆H₄O₇)(H₂O)]²⁻", "spin": "singlet", "coordination_number": 4, "shape": "distorted seesaw", "bonds_to_the_centre": [{"donor": "alcohol O of C₆H₄O₇", "B3LYP-D4_lengths_Å": [2.078], "ωB97M-V_bond_orders": [0.57]}, {"donor": "carboxyl O (like atom 2) of C₆H₄O₇", "B3LYP-D4_lengths_Å": [2.198], "ωB97M-V_bond_orders": [0.42]}, {"donor": "carboxyl O (like atom 4) of C₆H₄O₇", "B3LYP-D4_lengths_Å": [2.322], "ωB97M-V_bond_orders": [0.34]}, {"donor": "H₂O", "B3LYP-D4_lengths_Å": [2.71], "ωB97M-V_bond_orders": [0.16]}], "ωB97M-V_charges_e": {"Sn": 1.08, "C₆H₄O₇": -3.09, "H₂O": 0.01}, "most_positive_proton": {"on": "O", "ωB97M-V_charge_e": 0.407, "B3LYP-D4_bond_length_Å": 0.969}, "ωB97M-V_levels_eV": {"highest filled": -9.048, "lowest empty": 0.87}, "ωB97M-V_dipole_D": 15.36, "ωB97M-V_SMD_solvation_energy_kJ_per_mol": -779.5, "CCSD_T1_diagnostic": 0.0173, "B3LYP-D4_zero_point_energy_kJ_per_mol": 338.0, "symmetry_number": 0.5, "searched": {"relaxations by the learned potential": 308, "constitutions ranked by DFT": 32, "forms that DFT began to relax": 9}, "other_forms": [{"form": "[Sn(C₆H₄O₇)]²⁻", "spin": "singlet", "shape": "trigonal pyramidal", "donors": {"alcohol O of C₆H₄O₇": 1, "carboxyl O (like atom 4) of C₆H₄O₇": 1, "carboxyl O (like atom 2) of C₆H₄O₇": 1}, "free_energy_above_it_with_no_outer_waters_kJ_per_mol": {"ωB97M-V": 13.6, "PBE0-D3(BJ)": 11.3, "r²SCAN-D4": 16.4, "LC-ωPBE-D3(BJ)": 9.7}}, {"form": "[Sn(C₆H₅O₇)(OH)]²⁻", "spin": "singlet", "shape": "seesaw", "donors": {"alcohol OH of C₆H₅O₇": 1, "carboxyl O (like atom 4) of C₆H₅O₇": 1, "carboxyl O (like atom 2) of C₆H₅O₇": 1, "OH": 1}, "the_ligands'_movable_protons_are_on": {"alcohol O, bound to the centre": 1}, "free_energy_above_it_with_no_outer_waters_kJ_per_mol": {"ωB97M-V": 25.2, "PBE0-D3(BJ)": 20.7, "r²SCAN-D4": 22.1, "LC-ωPBE-D3(BJ)": 23.1}}, {"form": "[Sn(C₆H₄O₇)(H₂O)]²⁻", "spin": "singlet", "shape": "trigonal pyramidal", "donors": {"alcohol O of C₆H₄O₇": 1, "carboxyl O (like atom 2) of C₆H₄O₇": 1, "H₂O": 1}, "free_energy_above_it_with_no_outer_waters_kJ_per_mol": {"ωB97M-V": 33.6, "PBE0-D3(BJ)": 28.3, "r²SCAN-D4": 30.0, "LC-ωPBE-D3(BJ)": 31.4}}], "B3LYP-D4_harmonic_wavenumbers_cm⁻¹": "33 38 66 82 102 113 128 155 190 196 223 242 260 267 300 304 310 375 416 446 518 528 546 612 617 691 704 724 751 822 846 907 919 941 950 1076 1085 1175 1202 1262 1304 1325 1363 1378 1394 1401 1428 1552 1579 1591 1635 3049 3058 3107 3111 3303 3812", "B3LYP-D4_atoms_Å": "Sn 0.000 0.000 0.000; O 0.736 1.736 0.873; C 2.025 2.060 0.404; C 1.905 2.909 -0.884; C 1.145 2.301 -2.067; O 1.224 2.895 -3.162; O 0.443 1.234 -1.916; C 2.758 2.858 1.485; C 2.938 2.141 2.829; O 2.866 0.875 2.872; O 3.189 2.867 3.829; C 2.847 0.787 0.031; O 2.172 -0.301 -0.150; O 4.069 0.862 -0.151; H 2.899 3.212 -1.248; H 1.372 3.838 -0.621; H 2.211 3.796 1.661; H 3.762 3.143 1.134; O 0.836 -0.870 2.427; H 1.552 -0.202 2.588; H 0.164 -0.688 3.101", "forms_compared_with_outer_waters": {"about": "Each is from its own search, and as DFT left it. Their free energies are by ωB97M-V and B3LYP-D4's vibrations, since the learned potential's were in doubt here.", "forms": [{"form": "[Sn(C₆H₄O₇)(H₂O)]²⁻", "spin": "singlet", "shape": "seesaw", "donors": {"alcohol O of C₆H₄O₇": 1, "carboxyl O (like atom 4) of C₆H₄O₇": 1, "carboxyl O (like atom 2) of C₆H₄O₇": 1, "H₂O": 1}, "free_energy_kJ_per_mol": 0}, {"form": "[Sn(C₆H₄O₇)]²⁻", "spin": "singlet", "shape": "trigonal pyramidal", "donors": {"alcohol O of C₆H₄O₇": 1, "carboxyl O (like atom 4) of C₆H₄O₇": 1, "carboxyl O (like atom 2) of C₆H₄O₇": 1}, "free_energy_kJ_per_mol": 33}, {"form": "[Sn(C₆H₅O₇)(OH)]²⁻", "spin": "singlet", "shape": "seesaw", "donors": {"alcohol OH of C₆H₅O₇": 1, "carboxyl O (like atom 4) of C₆H₅O₇": 1, "carboxyl O (like atom 2) of C₆H₅O₇": 1, "OH": 1}, "the_ligands'_movable_protons_are_on": {"alcohol O, bound to the centre": 1}, "free_energy_kJ_per_mol": 40}, {"form": "[Sn(C₆H₅O₇)(OH)(H₂O)]²⁻", "spin": "singlet", "shape": "square pyramidal", "donors": {"alcohol OH of C₆H₅O₇": 1, "carboxyl O (like atom 4) of C₆H₅O₇": 1, "carboxyl O (like atom 2) of C₆H₅O₇": 1, "OH": 1, "H₂O": 1}, "the_ligands'_movable_protons_are_on": {"alcohol O, bound to the centre": 1}, "free_energy_kJ_per_mol": 51}]}, "its_clusters_with_outer_waters": [{"hydrogen_bonds_given_to_the_outer_waters": 1, "hydrogen_bonds_taken_from_them": 10, "ωB97M-V_charge_on_them_e": -0.63, "B3LYP-D4_bonds_to_the_centre_Å": {"alcohol O of C₆H₄O₇": [2.092], "carboxyl O (like atom 2) of C₆H₄O₇": [2.212], "carboxyl O (like atom 4) of C₆H₄O₇": [2.363], "H₂O": [2.568]}, "ωB97M-V_chemical_potential_less_that_with_no_outer_waters_kJ_per_mol": -33.1}], "the_first_cluster's_B3LYP-D4_atoms_Å": "Sn 0.000 0.000 0.000; O 0.799 1.813 0.671; C 2.012 2.154 0.040; C 1.713 2.949 -1.252; C 0.806 2.281 -2.282; O 0.668 2.879 -3.383; O 0.212 1.183 -2.035; C 2.848 3.020 0.986; C 3.319 2.363 2.279; O 3.166 1.114 2.452; O 3.865 3.123 3.125; C 2.817 0.887 -0.371; O 2.162 -0.226 -0.409; O 4.009 0.971 -0.698; H 2.646 3.231 -1.763; H 1.220 3.891 -0.963; H 2.256 3.907 1.259; H 3.744 3.399 0.474; O 1.080 -0.685 2.227; H 1.842 -0.056 2.243; H 0.572 -0.458 3.041; O -0.106 2.574 3.092; H 0.279 2.306 2.216; H -0.051 1.773 3.653; O 2.877 0.109 5.016; H 3.231 -0.805 4.894; H 3.019 0.523 4.129; O 4.820 2.150 5.514; H 4.520 2.512 4.644; H 4.250 1.362 5.610; O 4.008 -2.336 4.315; H 4.514 -1.860 3.613; H 3.298 -2.782 3.804; O 1.576 4.440 4.257; H 0.951 3.791 3.852; H 2.448 4.130 3.944; O 3.723 -2.424 0.315; H 3.152 -2.851 0.989; H 3.169 -1.689 -0.032; O 5.549 3.109 -1.514; H 4.966 2.378 -1.204; H 5.875 2.811 -2.376; O -1.054 1.794 -5.206; H -1.404 0.980 -4.817; H -0.436 2.151 -4.518; O 2.079 -3.197 2.459; H 1.628 -2.317 2.391; H 1.374 -3.861 2.469; O 5.108 -0.888 2.207; H 4.504 -0.119 2.288; H 4.704 -1.430 1.489; O 0.195 0.231 4.651; H 1.138 0.144 4.952; H -0.355 -0.196 5.324; O 1.929 5.246 -3.922; H 1.528 5.540 -4.753; H 1.476 4.390 -3.716"}], "run_times": ["a search by a learned potential (OrbMol-v2, with a cheap continuum), with single points by B3LYP-D4 in C-PCM water in PySCF (28 atoms): 486 s on 16 vCPUs (AMD EPYC).", "relaxation of the likeliest forms by B3LYP-D4 in C-PCM water, in PySCF, 2 runs (22 to 24 atoms): 532 to 1,266 s each on 8 vCPUs (AMD EPYC).", "a search by a learned potential (OrbMol-v2, with a cheap continuum), with single points and forces by B3LYP-D4 in C-PCM water in PySCF, 2 runs (30 to 31 atoms): 1,080 to 1,238 s each on 16 vCPUs (AMD EPYC).", "relaxation of the likeliest forms by B3LYP-D4 in C-PCM water, in PySCF, 2 runs (21 to 28 atoms): 125 to 806 s each on 16 vCPUs (AMD EPYC).", "a search by a learned potential (OrbMol-v2, with a cheap continuum), with single points by B3LYP-D4 in C-PCM water in PySCF (3 atoms): 18 s on 8 vCPUs (AMD EPYC).", "relaxation of the likeliest forms by B3LYP-D4 in C-PCM water, in PySCF (3 atoms): 17 s on 4 vCPUs (AMD EPYC).", "vibrations by B3LYP-D4 in C-PCM water, in PySCF (3 atoms): 5 s on 4 vCPUs (AMD EPYC).", "def2-TZVPD single points in PySCF, in four functionals in SMD water, and in ωB97M-V also in C-PCM and a vacuum, 5 runs (3 to 19 atoms): 11 to 1,014 s each on 4 vCPUs (AMD EPYC, Intel Xeon).", "def2-TZVPD single points in PySCF, in four functionals in SMD water, and in ωB97M-V also in C-PCM and a vacuum, 7 runs (21 to 25 atoms): 477 to 963 s each on 8 vCPUs (AMD EPYC, Intel Xeon).", "vibrations by B3LYP-D4 in C-PCM water, in PySCF, 6 runs (18 to 22 atoms): 379 to 751 s each on 16 vCPUs (AMD EPYC, Intel Xeon).", "a search for forms with more bound waters by a learned potential (OrbMol-v2, with a cheap continuum), with single points by B3LYP-D4 in C-PCM water in PySCF, 2 runs (24 to 25 atoms): 76 to 77 s each on 8 vCPUs (AMD EPYC, Intel Xeon).", "a search of outer waters by a learned potential (OrbMol-v2, with a cheap continuum), 7 runs (54 to 61 atoms): 1,022 to 1,454 s each on 32 vCPUs (AMD EPYC).", "relaxation with outer waters by B3LYP-D4 in C-PCM water, in PySCF, 2 runs (54 to 55 atoms): 2,149 to 2,336 s each on 16 vCPUs (AMD EPYC, Intel Xeon).", "def2-TZVPD single points in PySCF, in three functionals in SMD water, 7 runs (54 to 61 atoms): 870 to 1,619 s each on 32 vCPUs (AMD EPYC, Intel Xeon).", "relaxation with outer waters by B3LYP-D4 in C-PCM water, in PySCF, 5 runs (57 to 61 atoms): 723 to 1,470 s each on 32 vCPUs (AMD EPYC).", "vibrations with outer waters by B3LYP-D4 in C-PCM water, in PySCF, 15 runs (54 to 60 atoms): 1,828 to 4,515 s each on 32 vCPUs (AMD EPYC, Intel Xeon)."]}